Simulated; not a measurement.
{"formula": "RbCeVO5", "space_group": "C2/c", "property": "orbital make-up of the electronic states", "method": {"name": "r²SCAN, with Löwdin's projections of the states", "program": "our DFT code", "known_error": "In our tests on 61 crystals, our DFT code and VASP agreed within 0.05 eV on a centre and 1 point on a share nine times in ten, but another choice of orbitals often changes a share by 10 to 60% of itself, and typically moves a centre by 0.1 eV, or by 0.3 for an early metal's d and 0.7 for a metal's p."}, "notes": ["Our DFT code projects the states on free atoms' orbitals, made orthogonal by Löwdin's method, and our own script averages over energy, so counts and shares are approximate.", "A shell's centre is the mean energy of the middle 80% of its filled states, over all its element's atoms, and its marks are the means around their 10% and 90% points. Its count includes its share of the bonds, so a formally empty shell has one too.", "What a shell has below the lowest energy that is counted, as in the 2s bands of N, O and F, is left out, so its count can be short.", "Energies are from the valence-band top, and states are counted down to −12 eV, or −17 for Rb 4p. A shell may have gaps between its marks, so its centre is a mean and needn't be a level. Weight in a distant band can pull a mark far out, and the centre too.", "The shares of the highest filled and the lowest empty state are means over any states that are degenerate with them. Those within 0.3 eV can differ, since a flatter band nearby can outweigh that state.", "The rest of the states lies in shells that aren't named, such as most elements' outer s, or in no orbital, as between the atoms. Most metals' empty p shells aren't projected on, so their neighbours' counts and shares take in part of that weight.", "The d shell of Ce is wide enough to take in part of the neighbours' states, so its weight in the filled states can be too high.", "These states are calculated without spin–orbit coupling, which would split Ce 4f and Rb 4p.", "The remaining notes are on the crystal's structure and ground state.", "In our tests on thirteen oxides of pentavalent V, the gap in r²SCAN was from 13% narrower than the measured one to 30% wider, and more often wider."], "structure": {"cell": {"a": 7.532, "b": 10.091, "c": 7.979, "beta": 114.03}, "sites": [["Rb", "4e", 0, 0.3359, 0.25], ["Ce", "4a", 0, 0, 0], ["V", "4e", 0, 0.6884, 0.25], ["O", "4e", 0, 0.0635, 0.25], ["O", "8f", 0.0848, 0.2128, 0.6218], ["O", "8f", 0.1811, 0.413, 0.8912]], "relaxed_in": "r²SCAN", "starting_structure": "a calculated one from the Alexandria database"}, "values": {"filled_shells": {"Rb 4p": {"electrons_per_atom": 6.0, "centre_eV": -8.41, "lower_mark_eV": -8.5, "upper_mark_eV": -8.2}, "Ce 5d": {"electrons_per_atom": 1.4, "centre_eV": -2.57, "lower_mark_eV": -3.6, "upper_mark_eV": -1.2}, "Ce 4f": {"electrons_per_atom": 0.9, "centre_eV": -1.13, "lower_mark_eV": -2.5, "upper_mark_eV": -0.2}, "V 3d": {"electrons_per_atom": 2.9, "centre_eV": -2.98, "lower_mark_eV": -3.5, "upper_mark_eV": -2.3}, "O 2p": {"electrons_per_atom": 4.7, "centre_eV": -1.83, "lower_mark_eV": -3.3, "upper_mark_eV": -0.6}}, "shares_within_0.3_eV_of_the_valence_band_top_percent": {"O 2p": 67, "Ce 4f": 23, "Ce 5d": 1, "the rest": 9}, "shares_within_0.3_eV_of_the_conduction_band_bottom_percent": {"Ce 4f": 96, "O 2p": 2, "V 3d": 2}, "shares_of_the_highest_filled_state_percent": {"O 2p": 61, "Ce 4f": 29, "the rest": 10}, "shares_of_the_lowest_empty_state_percent": {"Ce 4f": 94, "V 3d": 4, "O 2p": 1, "the rest": 1}}, "ground_state": {"method": "r²SCAN", "program": "our DFT code", "energy_above_hull_meV_per_atom": 55, "magnetic_order": "none"}, "notes_on_the_results": {"notes": ["The highest energy at which Rb 4p holds most of the states is −8.34 eV, and the next band begins 4.50 eV above that."]}, "run_times": {"this_property": ["Our DFT code, r²SCAN single point with density of states (16 atoms, 100 k-points, 800-point k-mesh for the density of states): 43 s on 16 vCPUs (Intel Xeon)."]}}